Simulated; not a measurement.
{"formula": "Pr6N3S4Br", "space_group": "Pnma", "property": "band gap", "method": {"name": "HSE06, without phonons or spin–orbit coupling", "program": "our DFT code", "known_error": "In our tests on six semiconductors with 4f electrons in the core, HSE06's gap was narrower than the measured one, mostly an edge of absorption, by 0.35 eV on average and by up to 0.6."}, "notes": ["Real 4f levels can lie within the gap, and absorb light below it.", "Coordinates of k are in the reciprocal axes of the conventional cell.", "The remaining notes are on the crystal's structure and ground state.", "Pr is calculated as trivalent, with its 4f electrons held in the core, so their moment and levels are left out. Its PAW file is pslibrary's, regenerated with an added f projector that was set by agreement with VASP."], "structure": {"cell": {"a": 11.599, "b": 4.066, "c": 27.593}, "sites": [["Pr", "4c", 0.0581, 0.25, 0.078], ["Pr", "4c", 0.0615, 0.25, 0.8072], ["Pr", "4c", 0.0994, 0.25, 0.5356], ["Pr", "4c", 0.1251, 0.25, 0.2835], ["Pr", "4c", 0.2549, 0.25, 0.6711], ["Pr", "4c", 0.2515, 0.25, 0.9359], ["N", "4c", 0.3867, 0.25, 0.7379], ["N", "4c", 0.4014, 0.25, 0.9861], ["N", "4c", 0.4381, 0.25, 0.6254], ["S", "4c", 0.2935, 0.25, 0.1023], ["S", "4c", 0.3095, 0.25, 0.3622], ["S", "4c", 0.357, 0.25, 0.4942], ["S", "4c", 0.3646, 0.25, 0.2355], ["Br", "4c", 0.4613, 0.25, 0.8627]], "relaxed_in": "r²SCAN", "starting_structure": "a measured one from the Crystallography Open Database"}, "values": {"band_gap_eV": 2.09, "gap_type": "indirect", "valence_top_at": "zone-boundary point k = (0, 0.5, 0.5)", "conduction_bottom_at": "Γ", "least_direct_gap_eV": 2.38, "least_direct_gap_at": "Γ"}, "ground_state": {"method": "r²SCAN", "program": "our DFT code", "energy_above_hull_meV_per_atom": 0, "band_gap_eV": 1.51, "magnetic_order_without_4f_moments": "none"}, "run_times": {"this_property": ["Our DFT code, HSE06 single point with band energies (56 atoms, 6 k-points, bands at 6 k-points): 70 min on 32 vCPUs (AMD EPYC)."]}}